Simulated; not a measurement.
{"formula": "Bi2FeSbO8", "space_group": "Cmmm", "property": "Bader charges", "method": {"name": "r²SCAN+U (U = 2.5 eV on Fe), with Bader's analysis of the density", "program": "our DFT code", "known_error": "In our tests on over 100 crystals, our DFT code's and VASP's mean charges of an element differed by 0.01 e in the median, and by about 0.3 e at most, in perchlorates, where our DFT code's match a calculation with all the electrons."}, "notes": ["Sites are numbered by element in the order of the structure's list, and are given only where an element's atoms differ by 0.05 e or more.", "A Bader charge is not an oxidation state: in a salt it's usually smaller, and in an alloy it also counts how the atoms share the space.", "Our own script averages the atoms' charges, and gives any maximum of the density on a bond between two like atoms of a non-metal or metalloid to those atoms.", "Electrons between the atoms, as in an electride, count as an atom's unless the density has a maximum there.", "The values leave out spin–orbit coupling.", "The remaining notes are on the crystal's structure and ground state.", "r²SCAN+U can choose the wrong magnetic order, or give one to a crystal that really has none."], "caution": "The crystal's structure or ground state is in some doubt; see the notes after the results.", "structure": {"cell": {"a": 6.853, "b": 6.957, "c": 6.632}, "sites": [["Bi", "4k", 0, 0, 0.2449], ["Fe", "2b", 0.5, 0, 0], ["Sb", "2c", 0.5, 0, 0.5], ["O", "4g", 0.2152, 0, 0], ["O", "4h", 0.21, 0, 0.5], ["O", "8n", 0, 0.32, 0.261]], "relaxed_in": "r²SCAN+U (U = 2.5 eV on Fe)", "starting_structure": "a calculated one from the Alexandria database"}, "values": {"mean_charges_e": {"Bi": 2.3, "Fe": 1.95, "Sb": 3.02, "O": -1.19}, "charges_of_unlike_sites_e": {"O1": -1.15, "O2": -1.2, "O3": -1.22}, "mean_basin_volumes_Å3": {"Bi": 14.8, "Fe": 8.4, "Sb": 9.6, "O": 13.8}}, "ground_state": {"method": "r²SCAN+U", "program": "our DFT code", "energy_above_hull_meV_per_atom": 124, "magnetic_order": "ferromagnetic", "kind_of_order_is_decided_in_this_method": false}, "notes_on_the_results": {"notes": ["The remaining notes are on the crystal's structure and ground state.", "The magnetic order is undecided, since the lowest states are too close to rank with confidence.", "The crystal comes out as a metal with its U, which suits insulators: a U favours moments, and an order of charges or orbitals that would open a gap can be missed."]}, "run_times": {"this_property": ["Our DFT code, r²SCAN+U single point with Bader charges (12 atoms, 768 k-points, spin-polarised): 62 s on 16 vCPUs (AMD EPYC)."]}}